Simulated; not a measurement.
{"series": "Binding of CH₂N₅⁻, to give Fe(III) with n × 5-aminotetrazolate, at a net charge of +3 − n", "what_changes": "the number of ligands, n", "about": "These values are gathered from the members' own records, and the series may have further members that aren't given here. A pair of members is compared in the methods that have both. The methods disagree on it if two put it in opposite orders, each by more than any stated margin, and it's otherwise too close to tell if one is within that margin. Signs are counted likewise. A percentage is null where the mean size is within the margin. Agreement between methods doesn't show that they're right.", "quantities": [{"quantity": "log₁₀ K of binding, with 12 outer waters", "methods_and_checks": ["Single points in def2-TZVPD and SMD water, with any CCSD(T) in a local approximation (DLPNO) and near its basis limit, on B3LYP-D4's structures and vibrations of the lowest forms that a learned potential proposed, at 25 °C. Any CCSD(T) has ωB97M-V's outer waters. All methods share their arrangements, which scatter by about 6 kJ/mol a solute, so small differences between members may be chance. Against 553 binding constants that were measured, or follow from measured constants, ωB97M-V's values with 12 outer waters were 2.5 powers of ten off on average (50% of their mean size), with a mean error of +1.8. The other methods' average misses were: PBE0-D3(BJ) 3.3, r²SCAN-D4 2.9, CCSD(T) 2.5 (on 131). Between like-charged cases that differ only in the ion or the ligand, the 2741 changes were off by 67% of their measured mean size, and 92% of the 1754 of a power of ten or more had the right sign. Within one oxidation state, the 2708 changes were off by 67% of their measured mean size, and 92% of the 1736 of a power of ten or more had the right sign. The check of ωB97M-V, whose marks were 2 powers of ten, 50% and 85%, was missed."], "members": [{"member": "n = 1", "note": "[Fe(H₂O)₆]³⁺ + CH₂N₅⁻ ⇌ [Fe(CH₃N₅)(OH)(H₂O)₄]²⁺ + H₂O.", "ωB97M-V": 6.4, "PBE0-D3(BJ)": 6.5, "r²SCAN-D4": 6.8}, {"member": "n = 2", "note": "[Fe(CH₃N₅)(OH)(H₂O)₄]²⁺ + CH₂N₅⁻ ⇌ [Fe(CH₃N₅)₂(OH)₂(H₂O)₂]⁺ + H₂O.", "ωB97M-V": 2.6, "PBE0-D3(BJ)": 1.7, "r²SCAN-D4": 3.2}], "agreement": {"margin": 0.5, "all methods": {"on_each_member's_sign": {"agree": 2, "disagree": 0}, "on_each_pair's_order": {"agree": 1, "disagree": 0}}, "PBE0-D3(BJ) against ωB97M-V": {"on_each_member's_sign": {"agree": 2, "disagree": 0}, "on_each_pair's_order": {"agree": 1, "disagree": 0}, "mean_difference": -0.4, "mean_absolute_difference_as_percent_of_the_mean_size": 11.1, "mean_absolute_difference_in_changes_between_members_as_percent_of_their_mean_size": 26.3}, "r²SCAN-D4 against ωB97M-V": {"on_each_member's_sign": {"agree": 2, "disagree": 0}, "on_each_pair's_order": {"agree": 1, "disagree": 0}, "mean_difference": 0.5, "mean_absolute_difference_as_percent_of_the_mean_size": 11.1, "mean_absolute_difference_in_changes_between_members_as_percent_of_their_mean_size": 5.3}}}, {"quantity": "log₁₀ K of binding, with no outer waters", "methods_and_checks": ["Single points in def2-TZVPD and SMD water, with any CCSD(T) in a local approximation (DLPNO) and near its basis limit, on B3LYP-D4's structures and vibrations of the lowest forms that a learned potential proposed, at 25 °C. Each species' form was chosen by ωB97M-V, allowing for outer waters, and so needn't be its lowest without them, or in another method. Against 553 binding constants that were measured, or follow from measured constants, ωB97M-V's values with no outer waters were 9.3 powers of ten off on average (185% of their mean size), with a mean error of +9.3. The other methods' average misses were: PBE0-D3(BJ) 10.0, r²SCAN-D4 10.1, LC-ωPBE-D3(BJ) 10.4, CCSD(T) 9.1 (on 188). Between like-charged cases that differ only in the ion or the ligand, the 2741 changes were off by 121% of their measured mean size, and 93% of the 1754 of a power of ten or more had the right sign. Within one oxidation state, the 2708 changes were off by 120% of their measured mean size, and 93% of the 1736 of a power of ten or more had the right sign. The check of ωB97M-V, whose marks were 2 powers of ten, 50% and 85%, was missed."]}, {"quantity": "the product's shortest bond from the centre to that ligand, in Å", "methods_and_checks": ["B3LYP-D4 in C-PCM water, with no outer waters. Each species' form was chosen by ωB97M-V, allowing for outer waters, and so needn't be its lowest without them, or in another method."], "members": [{"member": "n = 1", "note": "In [Fe(CH₃N₅)(OH)(H₂O)₄]²⁺.", "B3LYP-D4": 2.098}, {"member": "n = 2", "note": "In [Fe(CH₃N₅)₂(OH)₂(H₂O)₂]⁺.", "B3LYP-D4": 2.149}]}]}